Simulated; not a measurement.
{"formula": "RbPuOsO6", "space_group": "Imma", "property": "magnetic ground state among collinear orders", "method": {"name": "r²SCAN", "program": "dft", "known_error": "On compounds of Ce, Yb and the actinides in our tests, it told rightly whether a magnet has a net moment or is an antiferromagnet in 29 of 41, and gave moments to 30 of 43 that have no magnetic order."}, "notes": ["The moments are spins alone, and a site's is that within a sphere whose radius is about 0.4 of its atom's shortest bond. That holds only a third to three quarters of a 4d or 5d ion's spin.", "A label such as O2 counts that element's sites, in the structure's order.", "The values with spin–orbit coupling rest on a further run, with no atom moved and the spins started along c. All the others leave it out. A small change in an actinide's spin doesn't show that the coupling matters little.", "The polarisation is averaged over about 0.1 eV.", "A partly filled 5f shell has several states in r²SCAN, and a calculation can end in one that is up to 0.1 eV per atom above the lowest, with another gap and another ranking of the magnetic orders.", "The moments on plutonium are the spins alone, without the orbital moment, which opposes the spin and is usually as large or larger. The real moments on plutonium, and their order, may be quite different, or they may vanish.", "Without a U, r²SCAN can turn an insulating oxide or halide with moments into a metal.", "The magnetic orders were compared without spin–orbit coupling, which is strong on Os, and can change which is lowest.", "r²SCAN can give a metal moments that are too large, or that the real one lacks, and can choose the wrong order."], "caution": "Some of these results are doubtful; see the notes after them.", "values": {"magnetic_order": "ferromagnetic", "kind_of_order_is_decided_in_this_method": true, "net_moment_μB_per_formula_unit": 3.34, "magnetisation_T": 0.26, "site_moments_μB": {"Pu": 2.84, "Os": [0.51, -0.24], "O2": -0.11, "O3": -0.04}, "spin_polarisation_at_fermi_level_percent": 14, "with_spin_orbit": {"sizes_of_spin_moments_μB": {"Pu": 2.59, "Os": {"from": 0.3, "to": 0.45}}, "net_spin_moment_μB_per_formula_unit": 2.97}, "without_it_on_the_same_k_points": {"sizes_of_spin_moments_μB": {"Pu": 2.84, "Os": {"from": 0.26, "to": 0.53}}, "net_spin_moment_μB_per_formula_unit": 3.33}, "list_of_orders": [{"order": "parallel spins", "energy_meV_per_magnetic_atom": -24}, {"order": "spins opposed in all of the Os–Os pairs at 3.65 Å, half of the Os–Pu pairs at 3.73 Å, all of the Pu–Pu pairs at 3.85 Å and all at 6.40 Å", "energy_meV_per_magnetic_atom": -15.3}, {"order": "spins opposed in all of the Os–Os pairs at 3.65 Å, half of the Os–Pu pairs at 3.73 Å, all of the Pu–Pu pairs at 3.85 Å and none at 6.40 Å", "energy_meV_per_magnetic_atom": -7.2}, {"order": "parallel spins (0.2 μB on Os)", "energy_meV_per_magnetic_atom": 0}]}, "structure": {"cell": {"a": 7.331, "b": 7.695, "c": 10.491}, "sites": [["Rb", "4e", 0, 0.25, 0.5955], ["Pu", "4a", 0, 0, 0], ["Os", "4c", 0.25, 0.25, 0.25], ["O", "4e", 0, 0.25, 0.2821], ["O", "4e", 0, 0.25, 0.9193], ["O", "16j", 0.2196, 0.0753, 0.1243]], "relaxed_in": "r²SCAN", "starting_structure": "a calculated one from the Alexandria database"}, "ground_state": {"method": "r²SCAN", "program": "dft", "energy_above_hull_meV_per_atom": 110}, "notes_on_the_results": {"notes": ["By their coarse meshes of k-points, the list's energies can be several meV off.", "The pairs that O bridges at over 140° are Os–O–Os at 3.67 Å (159°), all opposed.", "This is the lowest state found from 12 collinear starts. The list's distances and energies, per magnetic atom, are from rougher runs with fewer k-points, on the structure relaxed from parallel spins. With the two compared states relaxed and with the full k-points, the best other state lies 7.4 meV per magnetic atom higher. The list leaves out further states, from −4.2 up. The atoms that count as magnetic here are all of the Pu and half of the Os.", "In its magnetic order, a distortion strains the crystal by up to 0.4% and shifts atoms by up to 0.05 Å, which is averaged out in the structure that is given. Before that averaging, Pu has 6 O (2 at 2.10, 2 at 2.13 and 2 at 2.17 Å).", "It isn't a half-metal: the minority spin has a gap of 0.07 eV, but the Fermi level lies 0.17 eV below it. r²SCAN puts the filled 5f levels of plutonium too high and the empty ones too low, which can close a gap, and then makes its magnetic order and spin polarisation unreliable.", "Spin–orbit coupling takes the ground state's density of states at the Fermi level from 0.30 to 0.20 per eV per atom."]}}